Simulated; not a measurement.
{"formula": "NaMgVCl6", "space_group": "P-31c", "property": "band gap", "method": {"name": "HSE06, without phonons or spin–orbit coupling", "program": "dft", "known_error": "In our tests on 44 magnetic insulators of 3d metals, HSE06 missed the measured gap, mostly an edge of absorption, by 0.7 eV on average, and was usually too wide."}, "notes": ["The least direct gap is taken within one spin.", "Excitations within a partly filled d shell can absorb light far below this gap.", "The remaining notes are on the crystal's structure and ground state.", "r²SCAN+U can choose the wrong magnetic order, or give one to a crystal that really has none."], "caution": "The crystal's structure or ground state is in some doubt; see the notes after the results.", "values": {"band_gap_eV": 2.86, "gap_type": "indirect", "valence_top_at": "M", "conduction_bottom_at": "Γ", "least_direct_gap_eV": 3.0, "least_direct_gap_at": "M", "sizes_of_the_largest_moments_within_atomic_spheres_μB": {"V": 1.76}}, "structure": {"cell": {"a": 6.315, "c": 12.161}, "sites": [["Na", "2b", 0, 0, 0], ["Mg", "2c", "1/3", "2/3", 0.25], ["V", "2d", "2/3", "1/3", 0.25], ["Cl", "12i", 0.012, 0.3639, 0.6377]], "relaxed_in": "r²SCAN+U (U = 1 eV on V)", "starting_structure": "a calculated one from the Alexandria database"}, "ground_state": {"method": "r²SCAN+U", "program": "dft", "energy_above_hull_meV_per_atom": 0, "band_gap_eV": 1.43, "magnetic_order": "ferromagnetic", "kind_of_order_is_decided_in_this_method": false}, "notes_on_the_results": {"notes": ["Both edges belong to the majority spin.", "The remaining notes are on the crystal's structure and ground state.", "The magnetic order is undecided, since the lowest states are too close to rank with confidence.", "The gap depends on the order: in r²SCAN+U and on the same k-points, another state, with opposed spins and no net moment, has a gap that is 0.17 eV wider."]}, "run_times": {"this_property": ["HSE06 single point (18 atoms, 32 k-points, spin-polarised): 72 s on 16 vCPUs (Intel Xeon)."]}}